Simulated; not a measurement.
{"formula": "MnRhAs", "space_group": "P-62m", "property": "altermagnetism and spin splitting", "method": {"name": "r²SCAN", "program": "dft", "known_error": "Its classing of a given order agreed with a second analysis for all 137 antiferromagnets in our tests, so it is as sure as the calculated order and structure."}, "notes": ["The remaining notes are on the crystal's structure and ground state.", "r²SCAN can give a metal moments that are too large, or that the real one lacks, and can choose the wrong order.", "r²SCAN's large moments on Mn made several metals' volumes over 5% too large in our tests."], "values": {"is_altermagnet": false, "largest_spin_moment_within_a_sphere_μB": 3.94}, "measured": ["Measured: ordered moment 3.55 μB (for Mn, roughly, at 6 K, by neutron diffraction).", "Measured: ordered moment 3.55 μB (hexagonal Fe2P-type, for Mn, 6 K, neutron diffraction)."], "structure": {"cell": {"a": 6.472, "c": 3.723}, "sites": [["Mn", "3f", 0.4103, 0, 0], ["Rh", "3g", 0.7465, 0, 0.5], ["As", "1a", 0, 0, 0], ["As", "2d", "1/3", "2/3", 0.5]], "relaxed_in": "r²SCAN", "starting_structure": "a measured one from the Crystallography Open Database"}, "ground_state": {"method": "r²SCAN", "program": "dft", "energy_above_hull_meV_per_atom": 0, "magnetic_order": "antiferromagnetic"}, "notes_on_the_results": {"notes": ["In the calculated order, spins are parallel out to 3.39 Å, and opposed in all of the Mn–Mn pairs at 3.72 Å and in none at 4.60 Å. The real crystal's pattern can be another.", "It isn't an altermagnet, since a translation takes one spin's atoms to the other's, which makes the two spins' bands the same at every k-point. None of the orders that were searched is one."]}}